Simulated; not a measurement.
{"step": "HCHO* → CH2* + O*", "covered_by": "tmm*, 3 in the cell, or 2.9 a nm²", "abbreviations": {"tmm": "trimethylenemethane, C4H6"}, "face": "Ru(0001)", "about": "Part of a network of reactions for the thermal atomic layer deposition of Ru on itself. The slab was cut from the crystal at rev-vdW-DF2's lattice (a = 2.711, c = 4.276 Å), and is 6.4 Å thick, with its lowest 50% of atoms held. In rev-vdW-DF2's tests of this slab with Cl, CO and an adatom, a finer k-mesh than the energies' moved an energy of adsorption by up to 0.01 eV (0.5%), a wider cell (where the site was the same) by 0.01 eV (0.6%), and more held layers by 0.07 eV (3.3%), where the percentages are of those energies' mean size.", "method": "Plane-wave PAW DFT in our DFT code. rev-vdW-DF2 made the structures and vibrations, from starts that learned potentials proposed, and r²SCAN+rVV10, optB88-vdW and RPBE are single points on those structures. optB88-vdW is close kin to rev-vdW-DF2, so their agreement shows little. RPBE has no dispersion, so it binds large fragments too weakly, to the slab and to each other. A star marks what is adsorbed. Energies are electronic, with no zero-point energy unless they say so. PET-MAD ran with D3 dispersion. The slab is Ru64, with its lowest 32 atoms held, in a cell of 1.02 nm² by 22.5 Å, with a dipole correction. Its k-mesh is 2×2 shifted for structures and 3×3 shifted for energies, which are extrapolated from a Gaussian smearing of 0.2 eV. Each energy had a search for lower electronic states. rev-vdW-DF2's also tested for a magnet, and the other methods have spin only where it found one. In a bond or a structure the slab's atoms are marked (s) and the layer's (l), and z is from the slab's highest atom under the layer alone. Atoms count as bonded within 1.22 times the sum of their covalent radii plus 0.1 Å, and hollows of different stacking aren't told apart. Wavenumbers are with the slab held still, so by the reduced mass the stretch of a bond to one of its atoms is too low, by up to about half where that atom is much the lighter. The layer is held still too, so the stretch of a heavy atom's bond to one of its light atoms can be several times too low. The layer's copies are spectators, and whatever the equation names is added to them. Every structure has that same count, which stay whole on the slab but are arranged anew, and its energy is taken against the layer alone, as its own search arranged it, which needn't be the lowest way. What is added can squeeze the spectators into the rest of a small cell, which can cost more than on a wide face at this coverage. Only a metal atom that is added, bare or in a complex, may bond to spectators, and not if one of its ligands is their like. Any other bond to one counts as another species, and so as another step. Whether such a layer would form, or last at a process's temperature, isn't tested here. Each reactant and product is at its lowest found, in a cell of its own with the whole layer.", "the_layer_alone_in_rev-vdW-DF2": {"copies_by_their_bonds": {"C to 1 Ru (×3)": 2, "C to 1 Ru (×4)": 1}}, "search": "The learned potential PET-MAD began 18 scans and 40 guesses with the bonds half made, tried tops in 112 further arrangements of the spectators, and refined the lowest. DFT tried 3 of its lowest paths, and a lower one may exist. Moves between sites, of the spectators too, are taken to be faster than the step.", "known_errors": ["Against 15 barriers of small molecules on Ru, Rh, Ir and NiAl, derived from measurements (three are those of functionals that match molecular beams, one of them RPBE), the mean absolute error was 0.41 eV (46% of the mean size) in rev-vdW-DF2, 0.50 (55%) in r²SCAN+rVV10, 0.35 (39%) in optB88-vdW and 0.16 (18%) in RPBE. On average rev-vdW-DF2 put the 7 from the gas 0.56 eV (77%) too low, the 5 splittings on the surface 0.29 eV (31%) too low and the 3 recombinations 0.28 eV (22%) too high. In rev-vdW-DF2, 29 differences between them of over 0.2 eV (0.87 on average) were 58% off, and 86% had the right sign. So rev-vdW-DF2 missed our pass mark (0.2 eV and 25%, with differences under 50% off and 85% right in sign). RPBE met it. Trends between faces are barely tested. No measured case had a halogen, a precursor or a large ligand, or was on Mo or a silicide.", "That check is of clean faces. Among spectators only two values were checked, water's binding among O on Ru and CO's barrier to burning among O on Rh (with 0.44 of a layer, against the measured 0.5), and the mean absolute error was 0.18 eV (20% of the mean size) in rev-vdW-DF2, 0.33 (37%) in r²SCAN+rVV10, 0.18 (21%) in optB88-vdW and 0.27 (30%) in RPBE. These are too few for a pass.", "A lower arrangement may exist. A fragment that is no step's reactant has seldom had such a start.", "Of 161 random states and tops on covered faces, a search twice as long from another seed found one lower by over 0.1 eV for 29 (18%), by 1.12 eV at most, and only a higher one for 25. It found one for 1 of the 2 that had none.", "In 14 random cases with no spin in the narrower cells, VASP's r²SCAN+rVV10 gave the saddles' heights over their two ends within 0.008 eV of this program's on average (1.0% of their mean size), and 0.04 eV at worst."], "outcome": "The top is a saddle that was converged on DFT's forces, with a negative curvature along its mode. DFT relaxations from its two sides gave the structures before and after it. Those could stop at 0.05 eV/Å, so either may be a shelf and no true minimum.", "top_above_the_reactants_eV": {"covered": {"rev-vdW-DF2": 1.09, "r²SCAN+rVV10": 1.2, "optB88-vdW": 1.07, "RPBE": 1.13, "range": "0.13 eV, 12% of their mean size (0.13 eV without RPBE)"}, "clean": {"rev-vdW-DF2": 0.83, "r²SCAN+rVV10": 0.89, "optB88-vdW": 0.82, "RPBE": 0.85}}, "top_above_the_free_molecule_eV": {"covered": {"rev-vdW-DF2": 0.0, "r²SCAN+rVV10": -0.15, "optB88-vdW": 0.1, "RPBE": 1.32, "range": "1.47 eV, 375% of their mean size (0.25 eV without RPBE)", "signs": "differ"}, "clean": {"rev-vdW-DF2": -0.56, "r²SCAN+rVV10": -0.72, "optB88-vdW": -0.54, "RPBE": 0.26}}, "top_above_the_products_eV": {"covered": {"rev-vdW-DF2": 2.0, "r²SCAN+rVV10": 2.18, "optB88-vdW": 1.93, "RPBE": 1.9, "range": "0.28 eV, 14% of their mean size (0.25 eV without RPBE)"}, "clean": {"rev-vdW-DF2": 2.01, "r²SCAN+rVV10": 2.24, "optB88-vdW": 1.9, "RPBE": 1.87}}, "reaction_energy_eV": {"covered": {"rev-vdW-DF2": -0.91, "r²SCAN+rVV10": -0.98, "optB88-vdW": -0.85, "RPBE": -0.77, "range": "0.21 eV, 24% of their mean size (0.13 eV without RPBE)", "signs": "agree"}, "clean": {"rev-vdW-DF2": -1.17, "r²SCAN+rVV10": -1.35, "optB88-vdW": -1.08, "RPBE": -1.02}}, "rise_of_the_top_from_the_clean_face_eV": {"rev-vdW-DF2": 0.56, "r²SCAN+rVV10": 0.57, "optB88-vdW": 0.65, "RPBE": 1.07, "range": "0.51 eV, 72% of their mean size (0.09 eV without RPBE)", "signs": "agree"}, "rates": {"about": "By transition-state theory, at kT/h over the highest in free energy of the top and the two sides, with no tunnelling, diffusion or count of equivalent paths. Where two fragments meet, a constant is per site, and is to be multiplied by both coverages. The adsorbate's atoms vibrate harmonically on a rigid slab, with imaginary modes and those under 50 cm⁻¹ raised to that, which understates the entropy of what is loosely bound. They leave out the layer's own vibrations and the entropy of its arrangements.", "°C": [200, 300, 400], "forward": {"rev-vdW-DF2_zero_point_change_to_the_top_eV": -0.05, "rev-vdW-DF2_prefactor_over_the_top_at_300_°C_per_s": "7.8e+12", "log10_rate_constant_per_s": {"rev-vdW-DF2": [1.7, 3.7, 5.2], "r²SCAN+rVV10": [0.6, 2.8, 4.4], "optB88-vdW": [2.0, 3.9, 5.3], "RPBE": [1.4, 3.4, 4.9], "range": [1.4, 1.1, 0.9], "range_without_RPBE": [1.4, 1.1, 0.9]}}, "backward": {"rev-vdW-DF2_zero_point_change_to_the_top_eV": -0.01, "rev-vdW-DF2_prefactor_over_the_top_at_300_°C_per_s": "1.8e+13", "log10_rate_constant_per_s": {"rev-vdW-DF2": [-8.0, -4.2, -1.6], "r²SCAN+rVV10": [-10.0, -5.9, -3.0], "optB88-vdW": [-7.2, -3.6, -1.0], "RPBE": [-7.0, -3.4, -0.9], "range": [3.0, 2.5, 2.1], "range_without_RPBE": [2.8, 2.3, 2.0]}}, "from_the_gas": {"about": "Of an ideal gas that is trapped at every collision, and then either leaves or takes this step, on 15 sites a nm². It assumes a free way to where the path begins, which may be a ready hole in the layer, so the real chance may be orders of magnitude lower.", "collisions_per_site_and_s_at_10_Pa": [15000.0, 13000.0, 12000.0], "log10_chance_per_collision_if_the_way_in_is_free": {"rev-vdW-DF2": [-4.3, -4.2, -4.2], "r²SCAN+rVV10": [-2.7, -2.9, -3.0], "optB88-vdW": [-5.4, -5.1, -4.9], "RPBE": [-18.4, -15.8, -14.0], "range": [15.7, 12.9, 11.0], "range_without_RPBE": [2.7, 2.2, 1.9]}}}, "in_rev-vdW-DF2": {"apart": {"HCHO*": "C to 2 Ru; H to 1 Ru; O to 1 Ru", "CH2*": "C to 3 Ru; H to 1 Ru", "O*": "O to 3 Ru"}, "along_the_path": {"before": {"eV_against_the_top_on_the_structures_mesh": -0.94, "parting_C1–O4_Å": 1.36, "bonded": "C to 2 Ru; H to 1 Ru; O to 1 Ru"}, "top": {"eV_against_the_top_on_the_structures_mesh": 0.0, "parting_C1–O4_Å": 1.84, "bonded": "C to 2 Ru; H to 1 Ru; O to 2 Ru"}, "after": {"eV_against_the_top_on_the_structures_mesh": -1.56, "parting_C1–O4_Å": 2.86, "bonded": "C to 3 Ru; H to 1 Ru; O to 3 Ru"}}, "at_the_top": {"bonds_to_the_slab_Å": {"C1–Ru(s)": [2.05, 2.17], "H2–Ru(s)": [1.96], "O4–Ru(s)": [2.06, 2.09]}, "own_bonds_Å": {"C1–H2": 1.14, "C1–H3": 1.1}, "bader_charge_e": -0.93, "bader_charges_e": {"C1": -0.22, "H2": 0.03, "H3": 0.06, "O4": -0.81}, "work_function_eV": {"the_layer_alone": 4.04, "with_it": 4.19}, "wavenumbers_cm-1": "583i 172 287 322 463 495 598 737 887 1356 2601 3014", "to_the_nearest_spectators_Å": ["H3–H(l) 1.79", "H2–H(l) 1.95", "O4–H(l) 2.47"], "structure_Å": "C1 0.00 0.00 1.56; H2 0.05 1.11 1.81; H3 0.24 -0.53 2.49; O4 -1.84 0.02 1.54; Ru(s) -0.91 -0.97 -0.01; Ru(s) 0.51 1.33 -0.08; Ru(s) -2.24 1.31 -0.06; H(l) 0.78 -2.23 2.53; H(l) 1.25 2.48 2.50; H(l) -4.13 0.36 2.41"}}, "notes": ["In RPBE the reactant lies above the free molecule at this structure, so barriers and rates from that state mean little there."], "doubts": ["The barrier to getting through the layer from the gas has no estimate here, and may be what limits this step."], "run_times": ["a search for a fragment's layers with the learned potential PET-MAD (124 atoms): 1,843 s on 16 vCPUs (AMD EPYC).", "anneals by molecular dynamics, and relaxations with a learned potential, and not DFT (94 atoms): 102 s on one shared H100.", "relaxations with a learned potential, and not DFT (94 atoms): 1 s on one shared H100.", "rev-vdW-DF2 relaxation of a slab in our DFT code, 4 runs (94 atoms): 94 to 155 s each on 16 vCPUs (AMD EPYC).", "rev-vdW-DF2 single point on a slab in our DFT code, with a search for lower electronic states, 4 runs (94 to 98 atoms): 39 to 359 s each on 16 vCPUs (AMD EPYC, Intel Xeon).", "a search for a fragment's poses with the learned potential PET-MAD (68 atoms): 86 s on 16 vCPUs (AMD EPYC).", "a search for a step's saddles with the learned potential PET-MAD, 2 runs (68 to 98 atoms): 395 to 1,297 s each on 16 vCPUs (AMD EPYC, Intel Xeon).", "a search for a fragment's poses among spectators with the learned potential PET-MAD (98 atoms): 350 s on 16 vCPUs (AMD EPYC).", "rev-vdW-DF2 search for a saddle and its ends in our DFT code, with the learned potential PET-MAD choosing the steps (98 atoms): 2,145 s on 16 vCPUs (Intel Xeon).", "r²SCAN+rVV10 single point on a slab in our DFT code, with a search for lower electronic states, 2 runs (94 to 98 atoms): 239 to 462 s each on 16 vCPUs (Intel Xeon).", "optB88-vdW single point on a slab in our DFT code, with a search for lower electronic states, 2 runs (94 to 98 atoms): 40 to 66 s each on 16 vCPUs (AMD EPYC, Intel Xeon).", "RPBE single point on a slab in our DFT code, with a search for lower electronic states, 2 runs (94 to 98 atoms): 52 to 65 s each on 16 vCPUs (Intel Xeon).", "rev-vdW-DF2 force constants of an adsorbate by finite differences in our DFT code (98 atoms): 354 s on 16 vCPUs (AMD EPYC)."]}